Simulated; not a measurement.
{"formula": "Fr3Ca2I2Br5", "space_group": "I4/mmm", "property": "band gap", "method": {"name": "HSE06, without phonons or spin–orbit coupling, but for the values that name the coupling", "program": "dft"}, "notes": ["The change that spin–orbit coupling makes to the gap is from HSE06 made self-consistent with it.", "Coordinates of k are in the reciprocal axes of the conventional cell.", "The remaining notes are on the crystal's structure and ground state.", "Nearly all the compounds of Fr from which the hull is built are copies of like elements' compounds, so a missing competing phase is likelier than usual."], "structure": {"cell": {"a": 5.685, "c": 30.47}, "sites": [["Fr", "2a", 0, 0, 0], ["Fr", "4e", 0, 0, 0.1769], ["Ca", "4e", 0, 0, 0.4061], ["I", "4e", 0, 0, 0.3043], ["Br", "2b", 0, 0, 0.5], ["Br", "8g", 0, 0.5, 0.0908]], "relaxed_in": "r²SCAN+rVV10", "starting_structure": "a guess, made by putting other elements into another crystal's structure, with its cell estimated from like compounds, by learned potentials and a fit to DFT's volumes"}, "values": {"band_gap_eV": 5.08, "gap_type": "indirect, but nearly direct", "valence_top_at": "zone-boundary point k = (0.5, 0.5, 0)", "conduction_bottom_at": "Γ", "least_direct_gap_eV": 5.11, "least_direct_gap_at": "Γ", "band_gap_with_spin_orbit_eV": 4.75, "gap_type_with_spin_orbit": "direct, or nearly so", "least_direct_gap_with_spin_orbit_eV": 4.75}, "ground_state": {"method": "r²SCAN+rVV10", "program": "dft", "energy_above_hull_meV_per_atom": 0, "band_gap_eV": 4.62, "band_gap_with_spin_orbit_eV": 4.33, "magnetic_order": "none"}, "notes_on_the_results": {"on_the_method": {"known_error": "In our tests on ten ionic halides to which it gave 4 to 6 eV, HSE06 was 1.1 to 2.6 eV narrower than the measured band gap."}}, "run_times": {"this_property": ["HSE06 single point with band energies (12 atoms, 25 k-points, bands at 4 k-points): 22 s on 32 vCPUs (Intel Xeon).", "HSE06 single point with band energies (12 atoms, 9 k-points, bands at 1 k-point): 16 s on 16 vCPUs (Intel Xeon).", "HSE06+SOC single point with band energies (12 atoms, 9 k-points, bands at 1 k-point): 8.0 min on 32 vCPUs (Intel Xeon).", "Together these used 4.5 vCPU-hours."]}}